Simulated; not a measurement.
{"formula": "InTiF5", "space_group": "Immm", "property": "infrared spectrum", "method": {"name": "r²SCAN+U (U = 1.4 eV on Ti), from the harmonic vibrations at Γ and the Born charges", "program": "dft", "known_error": "In our tests of r²SCAN on 200 measured infrared and Raman lines of 41 crystals, half of the frequencies were within 1.6% and nine in ten within 7%, soft ones worst, but no intensity was compared with a measurement."}, "notes": ["By symmetry, the optical modes are 2Ag + B1g + B2g + 2B3g, seen in Raman spectra alone; and 4B1u + 4B2u + 4B3u, seen in infrared spectra alone.", "Only a few kinds of bond are examined in naming a mode's motion, so it may also stretch others.", "The lines are at their harmonic, transverse frequencies, and a negative one is imaginary. Stability away from Γ wasn't calculated. Intensities are areas, averaged over directions and for a mole of the formula as it's written. A relative one has the largest as 100, and is null where symmetry forbids the line. Brackets give the direction of the field that is absorbed. Only the main shares of the kinetic energy are given.", "The remaining notes are on the crystal's structure and ground state.", "In our tests on five chlorides and bromides, the gap in r²SCAN with a U was up to 1.5 eV too narrow. We have tested no fluoride, whose gap may be several eV too narrow."], "caution": "Some of these results are doubtful; see the notes after them.", "structure": {"cell": {"a": 3.913, "b": 7.67, "c": 8.95}, "sites": [["In", "2a", 0, 0, 0], ["Ti", "2c", 0.5, 0.5, 0], ["F", "2d", 0.5, 0, 0.5], ["F", "4h", 0, 0.2421, 0.5], ["F", "4i", 0, 0, 0.2949]], "relaxed_in": "r²SCAN+U (U = 1.4 eV on Ti)", "starting_structure": "a calculated one from the Alexandria database"}, "values": {"infrared_active_lines": 12, "strongest_line_cm-1": 541, "its_intensity_km_per_mol": 1456, "total_intensity_km_per_mol": 4264, "highest_polar_longitudinal_frequency_cm-1": 734, "lines": [{"frequency_cm-1": -16, "symmetry": "B3g", "relative_intensity": null, "raman_active": true, "kinetic_energy": "F 100%"}, {"frequency_cm-1": 27, "symmetry": "B3u (∥ a)", "relative_intensity": 4, "raman_active": false, "kinetic_energy": "F 75%, In 24%"}, {"frequency_cm-1": 38, "symmetry": "B3u (∥ a)", "relative_intensity": 0, "raman_active": false, "kinetic_energy": "F 43%, In 31%, Ti 26%"}, {"frequency_cm-1": 52, "symmetry": "B2u (∥ b)", "relative_intensity": 8, "raman_active": false, "kinetic_energy": "In 54%, F 39%"}, {"frequency_cm-1": 60, "symmetry": "B1u (∥ c)", "relative_intensity": 9, "raman_active": false, "kinetic_energy": "In 55%, F 36%"}, {"frequency_cm-1": 124, "symmetry": "B3u (∥ a)", "relative_intensity": 45, "raman_active": false, "kinetic_energy": "Ti 50%, F 50%"}, {"frequency_cm-1": 151, "symmetry": "B2u (∥ b)", "relative_intensity": 0, "raman_active": false, "kinetic_energy": "F 98%"}, {"frequency_cm-1": 161, "symmetry": "B2g", "relative_intensity": null, "raman_active": true, "kinetic_energy": "F 100%"}, {"frequency_cm-1": 167, "symmetry": "B1u (∥ c)", "relative_intensity": 0, "raman_active": false, "kinetic_energy": "F 98%"}, {"frequency_cm-1": 184, "symmetry": "B1g", "relative_intensity": null, "raman_active": true, "kinetic_energy": "F 100%"}, {"frequency_cm-1": 276, "symmetry": "B3g", "relative_intensity": null, "raman_active": true, "kinetic_energy": "F 100%"}, {"frequency_cm-1": 278, "symmetry": "B2u (∥ b)", "relative_intensity": 0, "raman_active": false, "kinetic_energy": "F 80%, Ti 20%"}, {"frequency_cm-1": 279, "symmetry": "B1u (∥ c)", "relative_intensity": 0, "raman_active": false, "kinetic_energy": "F 83%, Ti 17%"}, {"frequency_cm-1": 443, "symmetry": "B3u (∥ a)", "relative_intensity": 34, "raman_active": false, "kinetic_energy": "F 95%", "motion": "stretches Ti–F"}, {"frequency_cm-1": 479, "symmetry": "Ag", "relative_intensity": null, "raman_active": true, "kinetic_energy": "F 100%", "motion": "stretches Ti–F"}, {"frequency_cm-1": 541, "symmetry": "B2u (∥ b)", "relative_intensity": 100, "raman_active": false, "kinetic_energy": "Ti 53%, F 47%", "motion": "stretches Ti–F"}, {"frequency_cm-1": 590, "symmetry": "B1u (∥ c)", "relative_intensity": 93, "raman_active": false, "kinetic_energy": "Ti 53%, F 47%", "motion": "stretches Ti–F"}, {"frequency_cm-1": 597, "symmetry": "Ag", "relative_intensity": null, "raman_active": true, "kinetic_energy": "F 100%", "motion": "stretches Ti–F"}]}, "ground_state": {"method": "r²SCAN+U", "program": "dft", "energy_above_hull_meV_per_atom": 85, "magnetic_order": "none"}, "notes_on_the_results": {"notes": ["The second strongest line, at 590 cm⁻¹, is 93% as strong as the strongest, so a small error could make them change places.", "The Born charges, as means over directions and each element's atoms, are 1.88 for In, 5.20 for Ti and −1.42 for F. A line's dipole needn't follow from the mean Born charges, since their principal values run from −3.13 to −0.43 for F.", "The polar mode at 27 cm⁻¹ is so soft that a small error in the forces would move it far.", "The lowest vibration at Γ, at 16i cm⁻¹, is too near zero to tell whether the crystal would distort.", "The remaining notes are on the crystal's structure and ground state.", "The crystal's relaxation began in space group Imm2 with 7 atoms in the primitive cell, and ended within 0.03 Å of the higher symmetry of space group Immm."]}, "run_times": {"this_property": ["r²SCAN+U DFPT Γ-point phonons, permittivity and Born charges with their ground state (7 atoms, 135 k-points, further k-points of its own for the field's response): 26 s on 16 vCPUs (AMD EPYC)."]}}